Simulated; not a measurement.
{"material": "amorphous SiO₂/largely crystalline HfO₂ with an oxide layer of 75% Yb and 25% Be", "family": "dipole layers between amorphous silica and largely crystalline hafnia", "design": {"dopant": "Be", "codopant": "Yb", "share": 75}, "added_cations_1e14_per_cm2": {"Be": 1.81, "Yb": 5.44}, "method": "Learned potentials made this structure. NEP89 quenched the two films, and PET-MAD relaxed them, and then, with every mass set to 25 u, melted the middle of the stack at 5000 K, held it at 3200 K for 4.5 ps, cooled it to 1400 K in 9 ps and then to 100 K, and relaxed it. r²SCAN in VASP at 420 eV (PAW, Γ point, dipole correction) then relaxed it for up to 12 steps, towards 0.12 eV/Å. Atoms tagged 0 stayed where the potentials put them, and those tagged 2 moved as one body. A threshold shift is the vacuum step of a blank, which is the same stack with a layer of HfO₂, less this stack's. The learned potential is poor for open 4f shells, so it melted Lu in place of Yb, and only the DFT relaxation tells the two apart. There Yb is trivalent, with its 4f electrons held in the core, so their levels are left out of the gap. Our DFT code has no PAW file of Eu, Gd or Yb with 4f in the core, so VASP calculated these cells. The undoped ones are our DFT code's.", "check_against_measurements": "This method missed its check: for six elements, differences between mean shifts were 0.32 V off, where 0.25 was allowed and predicting no change gives 0.44. That supports a large change's direction, and not its size. The other quantities are unchecked. No measured shift was compared for Be. No measured shift was compared for Yb.", "limits": "There is no silicon channel, gate metal or fixed charge, and the layer was put at the interface by hand. The potentials have no explicit long-range electrostatics. PET-MAD's energies favour large dipoles more than r²SCAN's do, so it probably exaggerates differences between layers. The slab's free faces can set its gap. The melt's height is fixed by an assumed volume for each oxide, which the added thickness mostly repeats.", "note": "This is one small glass. Its step scatters from glass to glass by 0.6 to 1.2 V, depending on the layer, so only the mean of many is a prediction. A state's shares are of its weight inside VASP's PAW spheres, and another division would give other shares.", "zero_of_the_shifts": "The blank only adds HfO₂ to HfO₂, which should shift nothing, yet its vacuum step lies 0.26 ± 0.05 V from that of the stack with no layer, for an unknown cause. So the zero of these shifts is unsure by about that much, and those from the blank were mostly more negative than the measured ones.", "threshold_shift_of_all_cells_V": {"mean": -0.31, "standard_error": 0.082, "cells": 125, "mean_from_the_stack_with_no_layer": -0.051}, "r2SCAN": {"vacuum_step_hafnia_less_silica_eV": -1.063, "slab_gap_eV": 4.561, "highest_filled_state_shares": {"O": 0.92, "Si": 0.0, "Hf": 0.05, "Be": 0.0, "Yb": 0.03}, "lowest_empty_state_shares": {"O": 0.15, "Si": 0.0, "Hf": 0.85, "Be": 0.0, "Yb": 0.0}, "threshold_shift_V": -0.108, "largest_force_left_eV_per_angstrom": 0.38, "dopants": {"Be": {"effective_coordination_number": 3.4, "oxygen_bond_angstrom": 1.599, "share_of_its_oxygens_on_Si": 0.14, "share_of_its_oxygens_on_Hf": 0.86}, "Yb": {"effective_coordination_number": 4.54, "oxygen_bond_angstrom": 2.145, "share_of_its_oxygens_on_Si": 0.45, "share_of_its_oxygens_on_Hf": 0.55}}, "Si_O_Si_bridges": 43, "oxygens_on_one_Si": 10, "O_O_bonds": 0}, "structure_from_the_learned_potentials": {"cell_angstrom": [10.5, 10.5, 29.0], "elements": "O O O O O Si Si O O O O O O O Si O O Si O O O Si Si Si Si O O Si O O O Si O Si O O O O O O O Si O O O Si O Si O O Si Si O O Si O Si O O Si Si O O O Si O Si O O Si O Si Hf Hf Hf Hf Hf O O O O Hf O O Hf O Hf Hf Hf O O O O Hf O Hf O O O O O O O O O O O O O O O Hf Hf O Hf O Hf O O O Hf O Hf O O O O Hf O Hf O Hf Hf Hf O O O O O O O O O Hf O O O O O Be Yb Yb O Yb Yb Yb O O O Be O O Yb", "tags": "1110111100111110000111101000101100000110110110000100000100101100011000012121212121222121221112221112222122112112122122121111221111112122122122111111111111111111111", "positions_angstrom": [[2.904, 8.34, 12.826], [2.48, 7.335, 10.485], [2.414, 4.515, 10.124], [6.349, 4.383, 5.962], [6.888, 9.18, 9.135], [3.198, 6.984, 11.903], [0.226, 2.942, 12.796], [4.822, 7.208, 11.765], [3.03, 7.819, 6.315], [0.044, 4.913, 8.693], [10.412, 0.457, 10.0], [5.768, 3.432, 13.532], [8.648, 8.334, 13.918], [3.695, 3.091, 12.131], [1.962, 9.658, 12.382], [4.617, 9.996, 6.483], [5.6, 1.878, 5.969], [1.66, 4.864, 8.749], [2.139, 3.711, 7.717], [2.709, 5.702, 12.657], [6.827, 8.713, 11.621], [5.252, 2.562, 12.254], [2.458, 8.722, 9.621], [7.954, 4.515, 6.227], [6.418, 7.064, 11.402], [3.749, 8.804, 8.664], [10.024, 2.492, 7.648], [2.183, 3.877, 6.096], [5.781, 2.712, 10.636], [4.959, 3.397, 8.042], [0.415, 9.263, 12.618], [9.337, 1.452, 10.738], [3.728, 3.622, 5.666], [8.817, 10.15, 6.363], [9.662, 0.844, 5.631], [1.021, 2.878, 5.501], [1.15, 9.013, 8.661], [5.41, 0.996, 12.605], [6.54, 6.719, 9.804], [2.187, 6.271, 8.154], [9.609, 1.848, 12.301], [2.698, 3.078, 10.87], [5.723, 0.973, 8.441], [9.205, 8.715, 10.169], [2.422, 9.849, 10.813], [6.803, 7.678, 8.514], [1.872, 5.429, 5.687], [10.202, 9.527, 9.145], [5.679, 7.827, 7.345], [2.707, 0.252, 13.268], [5.149, 3.364, 6.414], [10.038, 2.383, 6.02], [9.385, 9.998, 7.864], [8.171, 4.303, 7.842], [5.798, 0.552, 6.859], [3.441, 2.093, 9.762], [9.48, 3.697, 8.59], [8.848, 3.365, 5.48], [0.444, 9.135, 15.208], [4.233, 8.568, 7.149], [7.754, 9.472, 10.464], [9.138, 2.891, 9.964], [7.244, 10.468, 6.479], [8.555, 5.945, 5.71], [9.135, 7.288, 6.429], [1.232, 2.773, 11.484], [5.012, 2.27, 9.244], [8.223, 7.359, 7.788], [0.26, 7.228, 6.607], [1.817, 6.752, 6.643], [8.934, 8.699, 5.628], [10.255, 8.456, 13.923], [1.012, 1.28, 23.083], [5.227, 4.874, 19.412], [3.606, 3.03, 21.998], [10.199, 8.342, 19.42], [8.854, 6.53, 21.975], [4.118, 3.043, 19.818], [2.49, 4.779, 21.703], [4.802, 5.807, 15.272], [7.735, 4.781, 21.69], [2.912, 3.099, 17.922], [4.977, 3.034, 23.472], [7.419, 10.024, 23.508], [6.271, 1.279, 23.094], [9.078, 10.141, 19.9], [3.607, 6.532, 21.996], [5.26, 3.918, 15.47], [8.852, 10.03, 21.974], [2.163, 3.028, 23.52], [1.624, 1.499, 17.293], [6.239, 9.807, 19.176], [7.059, 3.446, 16.199], [6.272, 4.78, 23.092], [10.221, 3.03, 23.45], [1.016, 4.778, 23.085], [7.073, 4.552, 18.731], [7.983, 6.398, 15.967], [1.314, 2.999, 19.404], [5.016, 1.286, 21.513], [5.017, 8.28, 21.512], [7.42, 6.53, 23.506], [2.162, 6.53, 23.512], [4.086, 1.271, 17.872], [7.736, 8.28, 21.688], [10.263, 1.284, 21.494], [2.051, 5.003, 18.142], [9.263, 3.051, 19.805], [10.264, 8.284, 21.495], [3.374, 7.868, 17.952], [9.333, 1.394, 17.762], [6.273, 8.278, 23.09], [7.873, 6.385, 18.052], [7.42, 3.031, 23.508], [1.015, 8.281, 23.083], [3.785, 6.382, 19.836], [3.605, 10.033, 21.995], [4.976, 10.033, 23.467], [1.089, 6.89, 19.276], [2.161, 10.031, 23.516], [4.216, 7.555, 15.992], [9.125, 6.486, 19.793], [5.189, 1.096, 19.452], [2.282, 7.043, 15.462], [10.222, 6.531, 23.45], [4.976, 6.532, 23.472], [4.613, 4.316, 17.61], [5.022, 8.146, 19.242], [0.111, 6.851, 13.84], [0.256, 4.861, 19.311], [9.47, 4.826, 17.756], [0.085, 1.402, 19.324], [8.853, 3.031, 21.975], [8.161, 3.141, 17.808], [2.488, 1.282, 21.7], [10.264, 4.778, 21.497], [3.436, 2.967, 15.751], [2.491, 8.284, 21.702], [5.014, 4.785, 21.512], [6.348, 6.688, 19.526], [10.22, 10.036, 23.449], [7.735, 1.28, 21.697], [3.83, 9.964, 19.856], [7.891, 10.409, 18.144], [10.125, 4.421, 13.174], [0.92, 9.948, 19.069], [7.424, 10.337, 16.314], [7.261, 6.18, 12.382], [2.922, 9.539, 15.91], [1.799, 8.527, 15.526], [2.244, 1.284, 15.168], [1.552, 5.354, 14.275], [5.897, 7.744, 17.274], [7.283, 8.461, 15.576], [4.868, 9.586, 12.892], [2.682, 10.12, 17.954], [8.716, 8.357, 17.965], [6.906, 1.742, 18.686], [5.355, 8.622, 14.651], [2.528, 6.511, 18.707], [7.969, 0.528, 10.779], [1.068, 2.691, 14.156], [8.642, 5.92, 13.913]]}, "structure_after_r2SCAN": {"cell_angstrom": [10.5, 10.5, 29.0], "elements": "O O O O O Si Si O O O O O O O Si O O Si O O O Si Si Si Si O O Si O O O Si O Si O O O O O O O Si O O O Si O Si O O Si Si O O Si O Si O O Si Si O O O Si O Si O O Si O Si Hf Hf Hf Hf Hf O O O O Hf O O Hf O Hf Hf Hf O O O O Hf O Hf O O O O O O O O O O O O O O O Hf Hf O Hf O Hf O O O Hf O Hf O O O O Hf O Hf O Hf Hf Hf O O O O O O O O O Hf O O O O O Be Yb Yb O Yb Yb Yb O O O Be O O Yb", "tags": "1110111100111110000111101000101100000110110110000100000100101100011000012121212121222121221112221112222122112112122122121111221111112122122122111111111111111111111", "positions_angstrom": [[2.981, 8.352, 12.758], [2.436, 7.327, 10.477], [2.415, 4.494, 10.12], [6.349, 4.383, 5.962], [6.899, 9.185, 9.125], [3.24, 6.974, 11.854], [0.39, 2.822, 12.812], [4.846, 7.213, 11.639], [3.03, 7.819, 6.315], [0.044, 4.913, 8.693], [10.446, 0.454, 9.98], [6.144, 3.467, 13.29], [8.879, 8.173, 13.536], [3.887, 3.183, 12.077], [2.073, 9.681, 12.264], [4.617, 9.996, 6.483], [5.6, 1.878, 5.969], [1.66, 4.864, 8.749], [2.139, 3.711, 7.717], [2.856, 5.669, 12.625], [6.864, 8.68, 11.573], [5.437, 2.597, 12.132], [2.458, 8.701, 9.594], [7.954, 4.515, 6.227], [6.446, 7.03, 11.358], [3.749, 8.804, 8.664], [10.024, 2.492, 7.648], [2.183, 3.877, 6.096], [5.916, 2.724, 10.53], [4.959, 3.397, 8.042], [0.538, 9.238, 12.388], [9.387, 1.44, 10.743], [3.728, 3.622, 5.666], [8.817, 10.15, 6.363], [9.662, 0.844, 5.631], [1.021, 2.878, 5.501], [1.15, 9.013, 8.661], [5.495, 1.036, 12.52], [6.563, 6.685, 9.763], [2.187, 6.271, 8.154], [9.734, 1.776, 12.304], [2.811, 3.086, 10.877], [5.723, 0.973, 8.441], [9.222, 8.689, 10.152], [2.576, 9.868, 10.722], [6.803, 7.678, 8.514], [1.872, 5.429, 5.687], [10.202, 9.527, 9.145], [5.679, 7.827, 7.345], [2.835, 0.3, 13.086], [5.149, 3.364, 6.414], [10.038, 2.383, 6.02], [9.385, 9.998, 7.864], [8.171, 4.303, 7.842], [5.798, 0.552, 6.859], [3.514, 2.084, 9.774], [9.48, 3.697, 8.59], [8.848, 3.365, 5.48], [0.682, 8.994, 14.95], [4.233, 8.568, 7.149], [7.789, 9.461, 10.446], [9.186, 2.89, 9.982], [7.244, 10.468, 6.479], [8.555, 5.945, 5.71], [9.135, 7.288, 6.429], [1.401, 2.656, 11.523], [5.056, 2.271, 9.218], [8.223, 7.359, 7.788], [0.26, 7.228, 6.607], [1.817, 6.752, 6.643], [8.934, 8.699, 5.628], [10.47, 8.341, 13.667], [1.867, 1.122, 22.639], [6.072, 4.759, 19.004], [4.461, 2.873, 21.554], [10.992, 8.189, 19.011], [9.71, 6.372, 21.531], [4.932, 2.892, 19.421], [3.345, 4.621, 21.258], [5.271, 5.795, 15.065], [8.59, 4.623, 21.246], [3.643, 2.979, 17.661], [5.832, 2.877, 23.027], [8.274, 9.867, 23.064], [7.126, 1.121, 22.65], [9.876, 10.004, 19.465], [4.462, 6.374, 21.551], [5.789, 3.918, 15.232], [9.708, 9.872, 21.53], [3.019, 2.87, 23.075], [2.264, 1.382, 17.131], [7.03, 9.673, 18.786], [7.697, 3.455, 15.795], [7.127, 4.622, 22.647], [11.076, 2.872, 23.006], [1.871, 4.62, 22.641], [7.906, 4.363, 18.388], [8.365, 6.384, 15.679], [2.091, 2.884, 19.114], [5.872, 1.129, 21.068], [5.872, 8.123, 21.067], [8.275, 6.372, 23.062], [3.017, 6.373, 23.068], [4.808, 1.148, 17.461], [8.591, 8.122, 21.243], [11.119, 1.126, 21.049], [2.785, 4.856, 17.745], [10.057, 2.903, 19.335], [11.119, 8.126, 21.051], [3.855, 7.756, 17.647], [10.06, 1.24, 17.312], [7.128, 8.12, 22.646], [8.75, 6.186, 17.657], [8.275, 2.874, 23.064], [1.871, 8.123, 22.638], [4.606, 6.242, 19.407], [4.46, 9.876, 21.55], [5.831, 9.876, 23.022], [1.822, 6.673, 18.97], [3.016, 9.873, 23.071], [4.512, 7.524, 15.634], [9.917, 6.296, 19.404], [5.982, 0.948, 18.999], [2.55, 6.977, 15.285], [11.078, 6.374, 23.005], [5.831, 6.374, 23.027], [5.357, 4.161, 17.282], [5.693, 8.054, 18.773], [0.365, 6.748, 13.603], [1.01, 4.688, 18.913], [10.251, 4.67, 17.271], [0.856, 1.265, 18.853], [9.708, 2.873, 21.531], [8.873, 2.971, 17.327], [3.343, 1.125, 21.256], [11.119, 4.621, 21.053], [3.956, 2.933, 15.492], [3.346, 8.126, 21.257], [5.869, 4.627, 21.068], [7.085, 6.593, 18.776], [11.075, 9.878, 23.004], [8.59, 1.122, 21.252], [4.624, 9.829, 19.428], [8.669, 10.217, 17.72], [10.326, 4.314, 13.124], [1.686, 9.779, 18.697], [8.109, 10.191, 15.915], [7.299, 6.115, 12.295], [3.224, 9.468, 15.567], [2.061, 8.46, 15.263], [2.649, 1.307, 14.971], [1.724, 5.287, 14.257], [6.128, 8.08, 16.802], [7.518, 8.419, 15.172], [4.94, 9.609, 12.624], [3.405, 10.001, 17.6], [9.494, 8.17, 17.613], [7.665, 1.584, 18.197], [5.58, 8.585, 14.256], [3.238, 6.378, 18.354], [8.015, 0.515, 10.777], [1.24, 2.586, 14.177], [8.866, 5.824, 13.638]]}, "run_times": ["melt and quench of 2 cells with the learned potential PET-MAD, 64 runs (163 atoms): 3,358 to 9,322 s each on 4 vCPUs (AMD EPYC).", "r²SCAN relaxation in VASP, 128 runs (163 atoms): 1,114 to 22,033 s each on 16 vCPUs (AMD EPYC, Intel Xeon).", "HSE06 single point in VASP, 4 runs (163 atoms): 1,211 to 2,397 s each on 16 vCPUs (AMD EPYC, Intel Xeon)."]}